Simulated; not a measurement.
{"formula": "Sr3Ca5Zn2", "space_group": "P4/mbm", "property": "orbital make-up of the electronic states", "method": {"name": "r²SCAN, with Löwdin's projections of the states", "program": "our DFT code", "known_error": "In our tests on 61 crystals, our DFT code and VASP agreed within 0.05 eV on a centre and 1 point on a share nine times in ten, but another choice of orbitals often changes a share by 10 to 60% of itself, and typically moves a centre by 0.1 eV, or by 0.3 for an early metal's d and 0.7 for a metal's p."}, "notes": ["Our DFT code projects the states on free atoms' orbitals, made orthogonal by Löwdin's method, and our own script averages over energy, so counts and shares are approximate."], "caution": "Some of these results are doubtful; see the notes after them.", "values": {"filled_shells": null, "shares_at_the_fermi_level_percent": null}, "structure": {"cell": {"a": 13.358, "c": 4.507}, "sites": [["Sr", "2a", 0, 0, 0], ["Sr", "4g", 0.1766, 0.6766, 0], ["Ca", "2c", 0, 0.5, 0.5], ["Ca", "8j", 0.0687, 0.2283, 0.5], ["Zn", "4g", 0.382, 0.882, 0]], "relaxed_in": "r²SCAN", "starting_structure": "a calculated one from the Alexandria database"}, "ground_state": {"method": "r²SCAN", "program": "our DFT code", "energy_above_hull_meV_per_atom": 50, "magnetic_order": "ferromagnetic", "kind_of_order_is_decided_in_this_method": false}, "notes_on_the_results": {"notes": ["A run for this analysis departs from the ground state's: a moment differs by 0.53 μB. So one of the two isn't converged, or they are in different states. For that reason its figures, which follow, don't count as the crystal's values. Filled states per atom, of the shells that this analysis covers, with their centre, and in brackets their mean energies around the 10% and the 90% mark: Zn 3d, 10.0 electrons at −7.25 eV (−7.31 to −7.20). Energies are from the Fermi level, and states are counted down to −17 eV. A shell may have gaps between its marks, and a little weight in a distant band can pull either one far out.", "A run for this analysis departs from the ground state's: a moment differs by 0.54 μB. So one of the two isn't converged, or they are in different states. For that reason its figures, which follow, don't count as the crystal's values. States at the Fermi level, per eV and per atom of each element: Sr 4d 1.033, Ca 3d 0.739 and Zn 3d 0.004. So the states there are 29% Sr 4d, 34% Ca 3d and 37% in other orbitals. The d shells of Sr and Ca are wide enough to take in part of their neighbours' states, so their shares can be too high. All the states, of both spins, per eV and atom: 1.072 at the Fermi level. Below it they average 0.947 over 0.3 eV and 0.693 over 1.5 eV, and above it 1.380 and 1.318. Within 1.5 eV of the Fermi level, and averaged over about 0.1 eV, that density is highest (1.40) at +0.15 eV. It is lowest (0.53) at −0.85 eV.", "The remaining notes are on the crystal's structure and ground state.", "The magnetic order is undecided, since a rougher run with opposed spins, which are slight within the atomic spheres, ended near or below parallel spins and wasn't followed up. DFT often gives a metal weak moments that the real one lacks, so this one's may not be real."]}, "run_times": {"this_property": ["Our DFT code, r²SCAN single point with density of states, 8 runs (20 atoms, 375-point k-mesh for the density of states, spin-polarised): from 3.6 min (72 k-points) to 16 min (192 k-points) on 16 vCPUs, summing to 61 min.", "Of these, the runs added for the analysis of the shells (methods run: r²SCAN) used 7.9 vCPU-hours.", "Of these, the runs added for the analysis of the Fermi level (methods run: r²SCAN) used 8.3 vCPU-hours.", "A calculation may also rest on runs that weren't added for it."]}}